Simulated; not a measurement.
{"material": "amorphous La₂Si₂O₇", "defect": "C in place of Si", "method": "These results are calculated by density functional theory, in the hybrid HSE06 unless a key names another functional. The film is modelled by 6 periodic cells, with no surface, which were chosen from 8 for a low energy, a wide gap and few dangling bonds. First the learned potential PET-MAD-S 1.6 quenched them from the melt at about 70 K/ps, with springs to keep hot anions from pairing. r²SCAN then aged each by keeping whichever of over 100 local disturbances lowered it, and r²SCAN+rVV10 relaxed it to zero stress. Plain r²SCAN then relaxed its atoms once more. Each site is a random Si atom of a cell. The film only relaxes about the defect, and isn't melted or annealed with it, so an impurity that was there during growth may be bonded otherwise. Our plane-wave PAW DFT code relaxed each charge at fixed volume and spin, first in r²SCAN (500 eV) from distorted starts and from the neighbouring charges' structures, and then in HSE06 (450 eV) from the best of those, at Γ. Spin–orbit coupling and zero-point motion are left out. Charged cells have Kumagai and Oba's correction, and vertical levels that of Gake et al., both in our own code, with the film's dielectric constants from perturbation theory in r²SCAN, at Γ in one to three of its cells.", "known_error": "In our tests, mostly on vacancies, H and main-group guests in oxides and nitrides, a site's thermodynamic level in HSE06 moved by 0.05 eV in VASP at the same structures (root mean square), by 0.2 in a cell four times as large, and by 0.2 with 60% more starts, which moved a mean of six sites by 0.1. Most hardly moved, and a few by 1 eV or more. Those starts moved HSE06's vertical levels by 0.4 eV, and formation energies in both HSE06 and r²SCAN by 0.2, apart from two sites in Si₃N₄. Where we compared them, HSE06's gaps of such cells lay from about 1.5 eV under measured ones (SiO₂ and AlN) to about 1 over (Nb₂O₅), so whether a level near an edge is in a real film's gap isn't settled.", "check_against_measurements": "In HSE06, eleven vertical levels in amorphous oxides were 0.9 eV from measured absorption, photoemission and detrapping energies (root mean square), which misses our bar of 0.6, though an absorption also has the attraction that these leave out. The error in a change was 1.2 eV, against 2.1 for predicting none. HSE06's thermodynamic levels in two silicate glasses failed against redox potentials in melts: under 80% of pairs were in order, and changes were worse than predicting none. A melt compensates each charge and these cells don't, and the errors follow the defect's charge, by about 1 eV for each unit.", "definitions": "A level is the Fermi level at which two relaxed charges are equal in energy, whatever barrier lies between them. A vertical level keeps the atoms of its first charge, and has no attraction between electron and hole. Each method's edges are its own highest filled and lowest empty levels of the same cell with nothing added. They can be tail states, and they and the film's own traps can lie on the miscoordinated atoms that a fast quench leaves. U is the level at which a charge gains an electron less that at which it loses one. It is given only at sites where every carrier is on or beside the defect, and the spin on the C changes in both steps with no bond between anions made or broken, so its mean needn't be the difference of the mean levels. A carrier counts as spread if under about half of it lies in a sphere of 15 atoms' volume. So small a cell can't hold a shallow, hydrogen-like state. A state with no unpaired electron is spin-restricted. Each method has its own state of each charge, which is the lowest that it found, except that one with a spread carrier has to be 0.7 eV lower to count, and one with a carrier trapped elsewhere 0.5 eV. Charges that weren't tried can be lower, as the film itself can trap further carriers. A bond is any contact within 0.45 Å of the covalent radii's sum that no third atom bridges at over 80°. Formation energies have the Fermi level at the method's own valence edge, and exchange atoms with graphite and Si. They leave out what the glass itself gained, where undoing the defect shows a gain. If the C held all the change, its formal valence would be the charge plus 4. An atom's spin or share is that in its Voronoi cell.", "charges_tried": ["+1", "0", "−1", "−2"], "site": "4 of 6", "place_angstrom": [2.35, 10.9, 8.71], "bonds_of_the_Si_that_was_there_in_r2scan": "O at 1.60, O at 1.60, O at 1.67, O at 1.68 Å", "the_host_cells_atoms_by_number_of_bonds_in_r2scan": {"La": {"7": 9, "8": 11}, "O": {"2": 6, "3": 37, "4": 27}, "Si": {"4": 20}}, "structure_before_relaxing_made_from_the_r2scan_host": {"lattice_angstrom": [[11.594, 0.433, 0.045], [0.423, 11.785, 0.27], [0.039, 0.266, 11.547]], "positions_angstrom": {"La1": [11.69, 1.93, 10.13], "La2": [5.4, 6.69, 3.81], "La3": [5.54, 3.78, 9.03], "La4": [1.68, 7.11, 2.46], "La5": [2.42, 5.55, 10.55], "La6": [10.77, 10.12, 4.49], "La7": [8.14, 5.8, 6.64], "La8": [7.86, 1.91, 0.59], "La9": [6.94, 9.87, 1.71], "La10": [2.31, 8.51, 5.87], "La11": [8.22, 9.17, 9.61], "La12": [11.23, 7.42, 8.13], "La13": [4.3, 11.31, -0.35], "La14": [8.88, 5.69, 10.52], "La15": [5.72, 9.76, 6.34], "La16": [11.24, 1.86, 6.17], "La17": [9.52, 6.13, 2.95], "La18": [7.69, 0.69, 6.08], "La19": [2.5, 3.75, 3.77], "La20": [3.79, 1.37, 6.9], "O21": [11.83, 5.57, 4.06], "O22": [1.17, 5.06, 8.59], "O23": [5.04, 6.18, 0.65], "O24": [7.42, 1.89, 9.53], "O25": [5.51, 12.78, 9.32], "O26": [6.96, 2.61, 4.5], "O27": [6.04, 2.8, 6.89], "O28": [5.96, 5.86, 8.06], "O29": [0.39, 9.15, 11.38], "O30": [3.55, 8.46, 3.29], "O31": [6.94, 7.68, 5.48], "O32": [5.33, 1.5, 0.43], "O33": [8.02, 8.3, 3.1], "O34": [1.81, 0.94, 11.66], "O35": [9.4, 1.95, 4.73], "O36": [0.67, 3.67, 10.91], "O37": [2.05, 1.39, 5.09], "O38": [5.17, 3.83, 1.8], "O39": [0.91, 8.43, 4.11], "O40": [6.08, 4.99, 5.26], "O41": [8.93, 7.01, 8.53], "O42": [1.37, 4.0, 6.07], "O43": [10.89, 7.77, 1.8], "O44": [10.59, 5.49, 6.58], "O45": [0.71, 11.15, 8.43], "O46": [10.34, 11.55, 6.72], "O47": [8.82, 4.54, 4.57], "O48": [3.11, 2.29, 1.72], "O49": [8.54, 3.02, 2.39], "O50": [0.53, 2.5, 1.81], "O51": [6.31, 8.57, 8.31], "O52": [4.29, 7.69, 7.0], "O53": [1.46, 4.9, 1.29], "O54": [5.73, 9.53, 3.85], "O55": [9.49, 2.04, 7.83], "O56": [4.49, 10.74, 1.95], "O57": [4.0, 3.8, 10.99], "O58": [3.32, 5.77, 3.69], "O59": [3.26, 3.56, 8.01], "O60": [9.45, 9.68, 0.51], "O61": [6.91, 4.52, 11.41], "O62": [11.02, 10.83, 2.35], "O63": [8.01, 4.22, 8.55], "O64": [0.96, 11.17, 5.2], "O65": [8.16, 10.04, 5.28], "O66": [7.0, 11.34, 10.95], "O67": [2.44, 0.51, 9.03], "O68": [9.53, 3.19, 10.31], "O69": [7.12, 7.39, 10.9], "O70": [3.52, 10.73, 4.56], "O71": [10.12, 7.74, 10.82], "O72": [5.87, 11.94, 6.24], "O73": [5.31, 8.88, 0.04], "O74": [7.66, 11.35, 8.43], "O75": [1.63, 0.33, 2.7], "O76": [1.45, 7.59, 9.46], "O77": [4.32, 2.97, 4.97], "O78": [2.56, 7.76, 11.76], "O79": [3.18, 10.48, 7.41], "O80": [0.26, 9.03, 6.87], "O81": [9.88, 0.77, 11.46], "O82": [1.09, 6.57, 6.18], "O83": [2.54, 9.91, 10.04], "O84": [10.27, 9.83, 8.85], "O85": [8.49, 11.58, 1.96], "O86": [7.05, 5.7, 2.22], "O87": [4.61, 7.21, 9.77], "O88": [10.37, 4.9, 1.03], "O89": [0.79, 2.45, 7.99], "O90": [9.53, 7.72, 5.08], "Si91": [0.27, 3.86, 0.87], "Si92": [10.62, 8.49, 0.39], "Si93": [7.01, 12.23, 9.6], "Si94": [9.93, 11.14, 1.26], "Si95": [1.67, 3.8, 7.73], "Si96": [8.14, 8.49, 4.73], "Si97": [11.13, 10.62, 7.77], "Si98": [1.75, 8.6, 10.66], "Si99": [4.25, 9.9, 3.3], "Si100": [8.48, 3.08, 3.99], "Si101": [5.8, 3.42, 5.39], "Si102": [5.27, 7.3, 8.23], "Si103": [6.13, 5.0, 1.11], "Si104": [5.52, 7.63, 11.11], "Si105": [1.83, 0.02, 4.26], "Si106": [8.7, 2.83, 8.96], "Si107": [11.91, 5.7, 5.68], "Si108": [1.73, 1.4, 1.53], "Si109": [4.41, 2.76, 0.8], "C110": [2.35, 10.9, 8.71]}}, "gap_in_hse06_ev": 5.71, "gap_in_r2scan_ev": 4.49, "levels": [{"charges": "+1/0", "above_valence_edge_in_hse06_ev": 1.19, "below_conduction_edge_in_hse06_ev": 4.52, "above_valence_edge_in_r2scan_ev": 0.44, "notes_on_hse06": ["Here a carrier lies mainly on the film's atoms beyond the defect's first neighbours at charge +1, in a trap that the film has anyway or that the defect made."]}, {"charges": "0/−1", "above_valence_edge_in_hse06_ev": 4.57, "below_conduction_edge_in_hse06_ev": 1.14, "above_valence_edge_in_r2scan_ev": 3.56}, {"charges": "−1/−2", "above_valence_edge_in_hse06_ev": 3.16, "below_conduction_edge_in_hse06_ev": 2.56, "above_valence_edge_in_r2scan_ev": 2.39}, {"charges": "0/−2", "above_valence_edge_in_hse06_ev": 3.86, "below_conduction_edge_in_hse06_ev": 1.85, "above_valence_edge_in_r2scan_ev": 2.98}], "vertical_levels": [{"from_charge": "−1", "to_charge": "0", "above_valence_edge_in_hse06_ev": 0.55, "below_conduction_edge_in_hse06_ev": 5.16}, {"from_charge": "−1", "to_charge": "−2", "above_valence_edge_in_hse06_ev": 5.62, "below_conduction_edge_in_hse06_ev": 0.09}, {"from_charge": "−2", "to_charge": "−1", "above_valence_edge_in_hse06_ev": 1.17, "below_conduction_edge_in_hse06_ev": 4.54}], "u_by_charge_in_hse06_ev": {"−1": -1.42}, "states_in_hse06": [{"charge": "+1", "unpaired_electrons": 1, "carriers": "some trapped elsewhere in the film", "lowest_of_the_charges_tried_at_fermi_levels": "below 1.19 eV", "formation_energy_in_r2scan_ev": 4.55, "correction_included_in_hse06_ev": 0.05, "bonds_of_the_added_C": "O at 1.25, O at 1.25, O at 1.35 Å", "atoms_with_most_spin": [{"atom": "O39", "spin": 0.85, "from_the_added_atom_angstrom": 5.6, "bonds": "La at 2.40, La at 2.42, La at 2.45 Å"}], "other_minima": [{"uncorrected_energy_over_this_in_hse06_ev": 0.05, "unpaired_electrons": 1}], "unpaired_electrons_tried_in_either_method": [1], "starts": {"HSE06": 3, "r²SCAN": 14}, "largest_force_ev_per_angstrom": 0.027, "relaxed_positions_of_atoms_that_moved_over_0.15_angstrom": {"La1": [11.71, 1.74, 10.09], "La2": [5.6, 6.5, 3.69], "La4": [1.79, 7.17, 2.25], "La5": [2.36, 5.4, 10.45], "La9": [6.98, 9.86, 1.86], "La10": [2.29, 8.52, 6.42], "La13": [4.41, 11.33, -0.08], "La15": [5.83, 9.64, 6.14], "La16": [11.18, 1.74, 6.25], "La17": [9.62, 6.05, 2.85], "O29": [0.47, 9.11, 11.13], "O30": [2.9, 9.17, 2.39], "O31": [7.12, 7.56, 5.44], "O33": [7.85, 8.02, 2.98], "O39": [1.23, 8.37, 4.27], "O43": [11.04, 7.73, 1.65], "O44": [10.53, 5.62, 6.51], "O45": [0.21, 11.5, 8.38], "O46": [10.08, 11.44, 6.56], "O51": [6.43, 8.6, 8.21], "O54": [5.18, 8.9, 3.83], "O55": [9.19, 2.09, 7.62], "O56": [4.89, 10.92, 2.25], "O58": [3.39, 5.87, 3.5], "O62": [11.06, 10.66, 2.39], "O65": [7.98, 9.99, 4.82], "O67": [2.44, 0.24, 9.05], "O68": [9.57, 3.05, 10.19], "O71": [10.24, 7.68, 10.69], "O72": [5.77, 11.83, 6.28], "O73": [5.4, 8.89, 0.21], "O76": [1.64, 7.84, 9.0], "O78": [2.49, 7.58, 11.45], "O79": [3.15, 10.38, 7.89], "O80": [0.15, 9.15, 6.89], "O82": [1.0, 6.69, 6.09], "O83": [2.73, 10.0, 10.1], "O84": [10.12, 9.8, 8.79], "O86": [7.23, 5.56, 2.09], "O87": [4.72, 7.38, 9.81], "O90": [9.7, 7.91, 4.77], "Si92": [10.74, 8.45, 0.25], "Si96": [8.19, 8.4, 4.53], "Si97": [10.93, 10.74, 7.78], "Si98": [1.83, 8.58, 10.4], "Si99": [4.04, 9.9, 3.19], "C110": [2.87, 10.81, 9.03]}}, {"charge": "0", "unpaired_electrons": 0, "lowest_of_the_charges_tried_at_fermi_levels": "above 1.19 eV and below 3.86 eV", "formation_energy_in_r2scan_ev": 4.99, "bonds_of_the_added_C": "O at 1.24, O at 1.25, O at 1.36 Å", "unpaired_electrons_tried_in_either_method": [0], "starts": {"HSE06": 2, "r²SCAN": 12}, "largest_force_ev_per_angstrom": 0.018, "relaxed_positions_of_atoms_that_moved_over_0.15_angstrom": {"La1": [11.69, 1.76, 10.09], "La2": [5.61, 6.5, 3.7], "La4": [1.81, 7.42, 2.29], "La6": [10.92, 10.06, 4.48], "La9": [7.06, 9.84, 1.78], "La10": [2.27, 8.42, 6.16], "La13": [4.37, 11.28, -0.01], "La15": [5.72, 9.64, 6.1], "La16": [11.18, 1.74, 6.25], "La19": [2.46, 3.98, 3.74], "O22": [1.02, 5.05, 8.59], "O25": [5.39, 12.72, 9.44], "O29": [0.48, 9.11, 11.19], "O30": [3.05, 9.44, 2.05], "O31": [7.05, 7.58, 5.43], "O33": [7.91, 8.07, 3.03], "O37": [2.1, 1.3, 5.23], "O39": [1.24, 8.5, 4.18], "O43": [11.02, 7.78, 1.71], "O45": [0.2, 11.51, 8.38], "O46": [10.12, 11.4, 6.53], "O48": [3.11, 2.48, 1.73], "O49": [8.45, 2.89, 2.4], "O51": [6.4, 8.62, 8.18], "O54": [5.06, 8.85, 3.79], "O55": [9.17, 2.07, 7.62], "O56": [5.09, 11.0, 2.3], "O58": [3.36, 5.99, 3.55], "O62": [11.12, 10.7, 2.31], "O64": [0.88, 11.26, 5.09], "O65": [7.89, 10.01, 4.91], "O67": [2.45, 0.19, 9.01], "O68": [9.56, 3.08, 10.18], "O71": [10.24, 7.69, 10.73], "O72": [5.76, 11.83, 6.3], "O73": [5.42, 8.93, 0.16], "O75": [1.79, 0.47, 2.73], "O76": [1.59, 7.7, 9.15], "O78": [2.57, 7.64, 11.51], "O79": [3.1, 10.31, 7.84], "O83": [2.72, 9.96, 10.06], "O84": [10.15, 9.78, 8.75], "O86": [7.25, 5.61, 2.08], "O87": [4.72, 7.39, 9.79], "O90": [9.65, 7.9, 4.92], "Si92": [10.73, 8.47, 0.28], "Si97": [10.98, 10.73, 7.75], "Si98": [1.83, 8.57, 10.45], "Si99": [4.09, 9.98, 3.1], "C110": [2.86, 10.76, 8.98]}}, {"charge": "−1", "unpaired_electrons": 1, "carriers": "on or beside the defect", "formation_energy_in_r2scan_ev": 8.55, "correction_included_in_hse06_ev": 0.17, "bonds_of_the_added_C": "O at 1.23, O at 1.25 Å", "atoms_with_most_spin": [{"atom": "C110", "spin": 0.64}, {"atom": "O79", "spin": 0.14, "from_the_added_atom_angstrom": 1.3, "bonds": "C at 1.25, La at 2.72, La at 2.74, La at 2.82 Å"}, {"atom": "O67", "spin": 0.12, "from_the_added_atom_angstrom": 1.2, "bonds": "C at 1.23, La at 2.75, La at 2.76, La at 2.86 Å"}], "unpaired_electrons_tried_in_either_method": [1], "starts": {"HSE06": 1, "r²SCAN": 17}, "largest_force_ev_per_angstrom": 0.028, "relaxed_positions_of_atoms_that_moved_over_0.15_angstrom": {"La1": [11.65, 1.79, 10.08], "La4": [1.62, 7.07, 2.6], "La10": [2.28, 8.64, 5.98], "La12": [11.3, 7.55, 8.26], "La13": [4.24, 11.12, -0.35], "La15": [5.9, 9.79, 6.38], "La20": [3.86, 1.47, 6.72], "O33": [7.86, 8.21, 3.04], "O44": [10.61, 5.64, 6.62], "O45": [0.12, 11.64, 8.45], "O46": [10.17, 11.45, 6.6], "O52": [4.3, 7.88, 7.07], "O55": [9.16, 2.19, 7.53], "O65": [8.14, 10.03, 5.12], "O67": [2.37, 0.3, 8.72], "O68": [9.52, 3.08, 10.13], "O69": [7.2, 7.24, 10.83], "O73": [5.55, 8.8, 0.14], "O76": [1.54, 7.65, 9.6], "O78": [2.46, 7.56, 11.94], "O79": [3.42, 10.7, 7.38], "O80": [0.36, 9.23, 7.09], "O83": [2.79, 9.87, 10.6], "O90": [9.54, 7.75, 4.92], "Si97": [10.99, 10.78, 7.84], "Si98": [1.85, 8.61, 10.86], "Si106": [8.57, 2.84, 8.85], "C110": [2.72, 11.03, 8.36]}}, {"charge": "−2", "unpaired_electrons": 0, "carriers": "on or beside the defect", "lowest_of_the_charges_tried_at_fermi_levels": "above 3.86 eV", "formation_energy_in_r2scan_ev": 10.95, "correction_included_in_hse06_ev": 0.61, "bonds_of_the_added_C": "O at 1.28, O at 1.31, La at 2.60 Å", "unpaired_electrons_tried_in_either_method": [0, 2], "starts": {"HSE06": 1, "r²SCAN": 17}, "largest_force_ev_per_angstrom": 0.017, "relaxed_positions_of_atoms_that_moved_over_0.15_angstrom": {"La1": [11.69, 1.76, 10.08], "La4": [1.58, 7.07, 2.65], "La9": [6.83, 10.0, 1.78], "La10": [2.31, 8.71, 6.01], "La12": [11.33, 7.52, 8.25], "La13": [4.18, 11.0, -0.56], "La15": [5.88, 9.81, 6.41], "La16": [11.24, 1.75, 6.3], "La17": [9.41, 6.03, 2.93], "La20": [3.85, 1.44, 6.65], "O22": [1.31, 5.13, 8.62], "O25": [5.5, 12.92, 9.24], "O29": [0.29, 9.05, 11.64], "O32": [5.5, 1.53, 0.51], "O33": [7.81, 8.22, 3.03], "O34": [1.89, 1.0, 11.51], "O37": [2.03, 1.45, 4.91], "O39": [0.96, 8.53, 4.24], "O43": [10.74, 7.73, 1.99], "O44": [10.63, 5.64, 6.65], "O45": [0.15, 11.6, 8.51], "O46": [10.19, 11.43, 6.65], "O51": [6.43, 8.47, 8.3], "O53": [1.44, 4.81, 1.41], "O55": [9.22, 2.18, 7.55], "O60": [9.36, 9.69, 0.64], "O62": [10.89, 10.83, 2.5], "O65": [8.15, 10.02, 5.12], "O67": [2.57, 0.16, 8.57], "O68": [9.59, 3.1, 10.14], "O69": [7.15, 7.2, 10.78], "O71": [9.97, 7.74, 10.99], "O72": [5.93, 12.0, 6.04], "O73": [5.53, 8.77, 0.08], "O74": [7.53, 11.33, 8.33], "O75": [1.57, 0.27, 2.56], "O76": [1.44, 7.63, 9.7], "O77": [4.37, 3.04, 4.84], "O78": [2.43, 7.55, 11.99], "O79": [3.58, 10.69, 7.18], "O80": [0.38, 9.22, 7.14], "O83": [2.51, 9.94, 10.76], "O90": [9.48, 7.71, 4.92], "Si92": [10.5, 8.45, 0.58], "Si97": [11.01, 10.76, 7.9], "Si98": [1.72, 8.6, 10.97], "C110": [3.65, 10.91, 8.48]}}]}